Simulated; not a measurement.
{"formula": "La4CuMn3O12", "space_group": "P-1", "property": "electric field gradients and quadrupole couplings", "method": {"name": "r²SCAN+U (U = 3 eV on Cu and 1.7 eV on Mn)", "program": "dft", "known_error": "In our tests on 74 crystals, none a known magnet or with a U, 83 quadrupole couplings lay typically 10% from the measured ones, but small ones can be far off, and in four salts with nearly degenerate d orbitals Fe's Mössbauer splittings were mostly 1.6 to 3 times too large."}, "notes": ["The gradients are for atoms at rest. Vzz is the tensor's principal value of largest size. A coupling is the size of eQVzz/h, for the isotope's tabulated quadrupole moment Q (Stone, IAEA, INDC(NDS)-0833, 2021). A site's number counts its element's sites in the structure's order.", "The gradients are those of the magnetic state, whose order, uneven filling of the orbitals or slight distortion can give a site a gradient or an asymmetry that the structure's symmetry forbids. Where it makes a site's atoms differ, the largest is given. An NQR line leaves out the hyperfine field of that order, which would split it.", "The remaining notes are on the crystal's structure and ground state.", "r²SCAN+U can choose the wrong magnetic order, or give one to a crystal that really has none."], "caution": "Some of these results are doubtful; see the notes after them.", "values": {"sites": {"La1": {"Vzz_1e21_V_per_m2": -11.1, "asymmetry": 0.49, "isotope": "139La", "quadrupole_coupling_size_MHz": 55.5, "highest_NQR_line_MHz": 11.6}, "La2": {"Vzz_1e21_V_per_m2": -10.9, "asymmetry": 0.48, "isotope": "139La", "quadrupole_coupling_size_MHz": 54.2, "highest_NQR_line_MHz": 11.3}, "Cu": {"Vzz_1e21_V_per_m2": -17.2, "asymmetry": 0.9, "Vzz_axis": "towards a neighbouring O", "isotope": "63Cu", "quadrupole_coupling_size_MHz": 91.4, "highest_NQR_line_MHz": 51.5}, "Mn1": {"Vzz_1e21_V_per_m2": 1.79, "asymmetry": 0.4, "isotope": "55Mn", "quadrupole_coupling_size_MHz": 14.3, "highest_NQR_line_MHz": 4.17}, "Mn2": {"Vzz_1e21_V_per_m2": -2.38, "asymmetry": 0.36, "isotope": "55Mn", "quadrupole_coupling_size_MHz": 19.0, "highest_NQR_line_MHz": 5.57}, "Mn3": {"Vzz_1e21_V_per_m2": 1.79, "asymmetry": 0.26, "isotope": "55Mn", "quadrupole_coupling_size_MHz": 14.3, "highest_NQR_line_MHz": 4.23}, "O1": {"Vzz_1e21_V_per_m2": 6.69, "asymmetry": 0.16, "isotope": "17O", "quadrupole_coupling_size_MHz": 4.14, "highest_NQR_line_MHz": 1.24}, "O2": {"Vzz_1e21_V_per_m2": 5.94, "asymmetry": 0.29, "isotope": "17O", "quadrupole_coupling_size_MHz": 3.68, "highest_NQR_line_MHz": 1.09}, "O3": {"Vzz_1e21_V_per_m2": 6.5, "asymmetry": 0.19, "isotope": "17O", "quadrupole_coupling_size_MHz": 4.02, "highest_NQR_line_MHz": 1.2}, "O4": {"Vzz_1e21_V_per_m2": 6.92, "asymmetry": 0.13, "isotope": "17O", "quadrupole_coupling_size_MHz": 4.28, "highest_NQR_line_MHz": 1.28}, "O5": {"Vzz_1e21_V_per_m2": 7.06, "asymmetry": 0.14, "isotope": "17O", "quadrupole_coupling_size_MHz": 4.37, "highest_NQR_line_MHz": 1.31}, "O6": {"Vzz_1e21_V_per_m2": 7.7, "asymmetry": 0.09, "isotope": "17O", "quadrupole_coupling_size_MHz": 4.77, "highest_NQR_line_MHz": 1.43}}}, "structure": {"cell": {"a": 5.551, "b": 5.591, "c": 7.732, "alpha": 90.21, "beta": 89.9, "gamma": 91.55}, "sites": [["La", "2i", 0.0088, 0.4616, 0.2463], ["La", "2i", 0.497, 0.968, 0.2464], ["Cu", "1a", 0, 0, 0], ["Mn", "1b", 0, 0, 0.5], ["Mn", "1e", 0.5, 0.5, 0], ["Mn", "1h", 0.5, 0.5, 0.5], ["O", "2i", 0.0695, 0.9896, 0.7479], ["O", "2i", 0.2333, 0.6968, 0.0387], ["O", "2i", 0.235, 0.71, 0.4631], ["O", "2i", 0.2735, 0.2154, 0.4614], ["O", "2i", 0.2976, 0.2215, 0.0393], ["O", "2i", 0.4245, 0.4873, 0.7552]], "relaxed_in": "r²SCAN+U (U = 3 eV on Cu and 1.7 eV on Mn)", "starting_structure": "a guess, made by putting other elements into another crystal's structure, and relaxing or resizing it with learned potentials"}, "ground_state": {"method": "r²SCAN+U", "program": "dft", "energy_above_hull_meV_per_atom": 0, "magnetic_order": "ferrimagnetic", "kind_of_order_is_decided_in_this_method": false}, "notes_on_the_results": {"notes": ["By Löwdin's projections, Cu's d orbitals hold 9.31 electrons, and dxy + dx²−y² − (dxz + dyz)/2 − dz² is −0.51, with z along the axis of Vzz. These counts move charge from anions to cations, so they compare only between sites with like neighbours, and to about 0.03 electron. A positive imbalance makes Vzz more positive, but uneven p orbitals, which aren't counted, often outweigh it.", "At La1, La2, Mn1, Mn2, Mn3, O1, O2, O3, O4, O5 and O6, a coarser mesh of k-points may change the gradient by up to a quarter, or by 0.04 × 10²¹ V/m² where it is small.", "Where the asymmetry is near 1, Vzz's sign and axis say little.", "The remaining notes are on the crystal's structure and ground state.", "The electrons with a U may settle in several states, and this is the lowest that a search found in this cell.", "The crystal comes out as a metal with its U, which suits insulators: a U favours moments, and an order of charges or orbitals that would open a gap can be missed."]}, "run_times": {"this_property": ["r²SCAN+U single point with electric field gradients, 2 runs (20 atoms, spin-polarised): 2.1 min (378 k-points) and 4.3 min (768 k-points) on 16 vCPUs (AMD EPYC).", "r²SCAN+U single point (20 atoms, 378 k-points, spin-polarised): 2.6 min on 16 vCPUs (AMD EPYC).", "Together these used 2.4 vCPU-hours."]}}